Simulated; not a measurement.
{"defect": "interstitial O", "stack": "monoclinic HfO₂(010) between TiN(001) electrodes with 3.7 more O per nm²", "series": ["Interstitial O, in a stack of monoclinic HfO₂(010) between TiN(001) electrodes with 3.7 more O per nm², by its depth", "Interstitials in the middle of the oxide, in a stack of monoclinic HfO₂(010) between TiN(001) electrodes with 3.7 more O per nm², by the element", "Interstitial O in the middle of the oxide, for monoclinic HfO₂ between electrodes, by the electrode"], "model": "The clean cell has 296 atoms and an area of 107 Å², with sides of 10.6 and 10.7 Å. It repeats the electrode and the oxide with no vacuum, so it's a shorted capacitor with two interfaces, whose outer planes of metal are 21.8 Å apart. The electrode is 5 atomic planes of rock-salt TiN(001). It's strained by +2.5% and −3.0% in the plane, to fit the oxide, which has r²SCAN's lattice. The oxide has 4 O atoms beyond its formula for each interface. From interface 1 to 2, its planes of 8 cations have 12, 16, 16, 16, 16, 16, 16 and 12 O atoms before, between and after them. The learned potential PET-MAD annealed its faces from 2200 K, with springs that kept the electrode whole and the layers from mixing. r²SCAN took the lowest of 3 such stacks, tried 14 local disturbances on it (none of the last round lowered it by over 0.06 eV), and relaxed its atoms and period. It is one model, and a real interface has many structures. ", "method": "Plane-wave PAW DFT, with waves that fade out about a cutoff of 510 eV and end at 561, a shifted 2×2×1 k-mesh and 0.2 eV of Gaussian smearing, extrapolated to none. The meta-GGA r²SCAN and the screened hybrid HSE06 each relaxed all the atoms, and the meta-GGA LAK is a single point on r²SCAN's structures. Each functional's last run had a search for lower electronic states, and a free spin unless a note says otherwise. A hybrid gives the oxide the widest gap of these, and is the least suited to the metal. The learned potential PET-MAD relaxed 29 starts at this site. r²SCAN relaxed 3 of the resulting forms, and then the lowest with its ions moved as for a higher and a lower charge. HSE06 began from r²SCAN's lowest, from any near rival of another charge, and with those moves if a level lay near the Fermi level. Before r²SCAN's lowest form was chosen, another learned potential relaxed 64 distortions of the best so far, and r²SCAN relaxed 3 of the new forms that it gave. The lattice is the clean stack's. Every formation energy includes r²SCAN's step to a 4×4×1 mesh, which is −0.03 eV. The oxide's band edges are its bulk's in the same functional, lined up by the potential at its inner atoms. The cell is neutral, so any charge on the defect comes from the electrodes, whose Fermi level sets it. Every value is for this cell's 9.4 × 10¹³ defects per cm², with no correction to a lone defect. Inside the oxide that density favours smaller charges, lowers a positive defect's levels and raises a negative one's. No value has vibrations or temperature.", "known_errors": "Against 10 measured barriers for electrons, in stacks with stoichiometric interfaces, HSE06 was 1.34 eV off on average (42% of their size), mostly too low. That failed our check, as it did no better between like cases than predicting no change. Against 8 measured barriers for electrons, in stacks with oxidised interfaces, HSE06 was 0.80 eV off on average (25% of their size), mostly too low. That failed our check, as it did no better between like cases than predicting no change. A defect's shift of the barrier had the measured sign in 9 of 9 cases in HSE06, as a median over sites, though 7 of those medians were under 0.1 eV. No formation energy or size of a shift was checked. Where this model's barriers differ from a real gate's, a defect inside the oxide can take another charge there, and its energy differs by about its charge times that. In r²SCAN, doubling the cell's area (at one k-point) lowered the formation energies of charged defects inside the oxide by 0.07 to 0.21 eV in HfO₂ (four cases, averaging 3.5% of their mean size) and by 0.4 to 0.5 eV in SiO₂ (three, 23%). It moved two in amorphous Al₂O₃ by −0.1 and +0.7 eV, the second of which had rebuilt the small cell's glass, and two at an interface by up to 0.06 eV. A harder search, from other random starts, agreed within 0.02 eV in 22 of 23 sampled cases, and lowered one O vacancy in a glass by 1.4 eV (23%). Both used only PET-MAD. Further starts from another learned potential lowered 5 of 50 cases by over 0.1 eV, by a median of 0.4 eV (19%) and up to 4.8, and the method says whether this case had those. No search annealed, so a lower form can still be missed, above all in a glass.", "notes": ["By a continuum model that is good to about a factor of two, with a charge of −2 its periodic copies raise the formation energy by roughly 0.4 eV, against a lone defect's between the same electrodes.", "Only places within 3 to 4 Å of one void were tried."], "conventions": "A formation energy exchanges atoms with O₂ molecules. Edges and peaks count from the Fermi level, and the near atoms' places from the defect, with z rising through the oxide from interface 1 to 2. The barrier runs from the Fermi level to the oxide's conduction edge, and HSE06's is for its own relaxed stack. The bands' shift fades towards a far electrode because the two are shorted. A peak is one in the density of Kohn–Sham states on the oxide's atoms near the defect, between −5 and +2.8 eV, and isn't a charge transition level. An orbital of both spins that lay wholly on those atoms would count as two states. The defect's charge state counts from the clean site, and is inferred from the count of electrons, the spin and the electrode's gain of Bader electrons, where those agree. Other charge states are given if they were found within 0.7 eV in r²SCAN, or 0.35 in HSE06. The electrode's gain is a tenth to four fifths of the charge, since the oxide's polarisation offsets part of it, and its outer layer can take part.", "formation_energy_eV": {"HSE06": -0.7, "LAK": -0.84, "r²SCAN": -0.84}, "inferred_charge_state": {"HSE06": "−2", "LAK": "−2", "r²SCAN": "−2"}, "electron_barrier_of_the_clean_interface_eV": {"HSE06": 1.87, "LAK": 1.81, "r²SCAN": 1.71}, "agreement_of_the_functionals": {"formation_energy": "the same sign in all, with a spread of 0.14 eV, or 18% of its mean size"}, "relaxed_structure": {"HSE06": {"bonds_angstrom": {"O297": {"Hf206": 2.02, "Hf182": 2.06, "Hf202": 2.15}}, "new_bonds_between_host_atoms_angstrom": {"Hf177–O198": 2.07, "O185–Hf205": 2.63}, "broken_bonds_angstrom": {"O198–Hf206": 3.54}, "largest_move_of_a_host_atom_angstrom": {"within 5 Å": 1.92, "beyond": 0.16}, "near_atoms_angstrom": {"O297": [0.0, 0.0, 0.0], "Hf206": [-0.16, 1.84, 0.81], "Hf182": [0.44, -0.82, -1.84], "Hf202": [-1.98, -0.8, 0.21], "O198": [-1.59, -0.11, -1.77], "O186": [2.22, 0.12, -1.21], "O210": [-1.88, 0.8, 1.5], "O222": [0.73, 0.85, 2.36], "O192": [-0.79, -2.39, -0.78], "O218": [-0.63, -1.84, 1.9], "O194": [1.06, 2.7, -0.72], "O195": [1.82, -2.33, -0.78], "O190": [-1.57, 2.68, -0.75], "O213": [2.0, -1.83, 1.79], "O174": [0.7, 0.77, -3.12], "Hf201": [3.16, -0.95, 0.23], "Hf208": [0.57, -3.19, 0.71]}}, "r²SCAN": {"bonds_angstrom": {"O297": {"Hf206": 2.02, "Hf182": 2.05, "Hf202": 2.15}}, "new_bonds_between_host_atoms_angstrom": {"Hf177–O198": 2.07, "O185–Hf205": 2.58}, "broken_bonds_angstrom": {"O198–Hf206": 3.55}, "largest_move_of_a_host_atom_angstrom": {"within 5 Å": 1.93, "beyond": 0.18}}}, "other_minima_without_the_electronic_search": {"r²SCAN": [{"eV_higher": 0.18, "bonded_to": "three Hf"}, {"eV_higher": 0.22, "bonded_to": "four Hf"}, {"eV_higher": 2.49, "bonded_to": "three Hf and one O"}]}, "electrons": {"HSE06": {"oxide_edges_nearest_the_defect_in_the_clean_stack_eV": {"valence": -3.81, "conduction": 1.87}, "those_edges_as_the_layer_of_defects_shifts_them_eV": {"valence": -3.15, "conduction": 2.53}, "peaks_that_it_adds_in_that_gap": [{"eV": -2.81, "state": "filled", "states_on_the_near_atoms": 2.3, "mostly_on": ["O198", "O297"]}], "bader_electrons_gained_by_the_electrode": -0.85, "bader_charges": {"O297": -1.33, "Hf206": 2.76, "Hf182": 2.77, "Hf202": 2.75}, "their_changes_from_the_clean_stack": {"Hf206": -0.01, "Hf182": 0.0, "Hf202": -0.02}, "spin_on_the_near_atoms_muB": 0.0, "shift_of_the_oxide's_bands_eV_by_distance_from_that_interface": {"4 Å": 0.32, "7 Å": 0.58, "11 Å": 0.65, "15 Å": 0.43, "18 Å": 0.23}}, "LAK": {"oxide_edges_nearest_the_defect_in_the_clean_stack_eV": {"valence": -2.99, "conduction": 1.81}, "those_edges_as_the_layer_of_defects_shifts_them_eV": {"valence": -2.43, "conduction": 2.37}, "peaks_that_it_adds_in_that_gap": [{"eV": -2.08, "state": "filled", "states_on_the_near_atoms": 2.4, "mostly_on": ["O198", "O297"]}], "bader_electrons_gained_by_the_electrode": -0.87, "bader_charges": {"O297": -1.34, "Hf206": 2.77, "Hf182": 2.78, "Hf202": 2.76}, "their_changes_from_the_clean_stack": {"Hf206": -0.01, "Hf182": 0.0, "Hf202": -0.02}, "spin_on_the_near_atoms_muB": 0.0, "shift_of_the_oxide's_bands_eV_by_distance_from_that_interface": {"4 Å": 0.23, "7 Å": 0.48, "11 Å": 0.55, "15 Å": 0.34, "18 Å": 0.13}}, "r²SCAN": {"oxide_edges_nearest_the_defect_in_the_clean_stack_eV": {"valence": -2.87, "conduction": 1.71}, "those_edges_as_the_layer_of_defects_shifts_them_eV": {"valence": -2.34, "conduction": 2.25}, "peaks_that_it_adds_in_that_gap": [{"eV": -2.0, "state": "filled", "states_on_the_near_atoms": 2.3, "mostly_on": ["O198", "O297"]}], "bader_electrons_gained_by_the_electrode": -0.84, "bader_charges": {"O297": -1.31, "Hf206": 2.71, "Hf182": 2.73, "Hf202": 2.71}, "their_changes_from_the_clean_stack": {"Hf206": -0.01, "Hf182": 0.0, "Hf202": -0.02}, "spin_on_the_near_atoms_muB": 0.0, "shift_of_the_oxide's_bands_eV_by_distance_from_that_interface": {"4 Å": 0.22, "7 Å": 0.46, "11 Å": 0.53, "15 Å": 0.33, "18 Å": 0.12}}}, "run_times": ["search of the defect's forms with the learned potential PET-MAD (297 atoms): 414 s on 16 vCPUs (AMD EPYC).", "relaxation with r²SCAN (296 atoms): 136 s on 16 vCPUs (AMD EPYC).", "single point with r²SCAN, 4 runs (296 to 297 atoms): 256 to 1,701 s each on 32 vCPUs (AMD EPYC, Intel Xeon).", "relaxation with r²SCAN, 3 runs (297 atoms): 34 to 41 s each on one H200.", "relaxation with r²SCAN, 5 runs (297 atoms): 381 to 1,230 s each on 32 vCPUs (AMD EPYC, Intel Xeon).", "relaxations with a learned potential, and not DFT (297 atoms): 13 s on one shared H100.", "single point with HSE06 (296 atoms): 221 s on one H100.", "relaxation with HSE06 (296 atoms): 43 s on one H100.", "single point with HSE06, 2 runs (296 to 297 atoms): 195 to 228 s each on one H200.", "relaxation with HSE06 (297 atoms): 50 s on one H200.", "single point with LAK, 2 runs (296 to 297 atoms): 731 to 1,550 s each on 32 vCPUs (AMD EPYC)."]}